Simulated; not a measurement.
{"formula": "MnIr7", "space_group": "Fm-3m", "property": "relaxed structure and formation energy", "method": {"name": "r²SCAN", "program": "dft", "known_error": "On magnetic metals in our tests, it missed measured formation enthalpies by 0.08 eV per atom and volumes by 2% on average. Its competing phases and elements may have used one too. Put on one zero, their energies agreed within 0.13 meV per atom in nine of ten, but about one magnetic run in fifty ended in another state."}, "notes": ["A learned potential took the relaxation's first steps, and DFT finished it. No distortion of lower symmetry was looked for, except any that an order of spins or orbitals brings, so the crystal may be unstable against one.", "The values with spin–orbit coupling rest on a further run, with no atom moved and the spins started along c. All the others leave it out.", "The hull is built from a list of measured and predicted phases of these elements, in the same method. Most of those were relaxed by a learned potential and then loosely by DFT, which in a few left the potential's cell as it was.", "In our tests the cohesive energies of 22 transition metals missed by 0.4 eV per atom on average, and a compound carries its elements' errors in proportion.", "The states at the Fermi level are averaged over about 0.1 eV.", "A label such as Ir1 counts that element's sites, in the structure's order.", "The formation energy is relative to antiferromagnetic δ-Mn (lower in r²SCAN than its usual form) and fcc Ir.", "Our list of phases has no other structure of this formula, so none was compared.", "r²SCAN can give a metal moments that are too large, or that the real one lacks, and can choose the wrong order."], "values": {"formation_energy_eV_per_atom": -0.144, "energy_above_hull_meV_per_atom": 0, "cohesive_energy_eV_per_atom": 6.78, "band_gap_eV": 0.0, "states_at_fermi_level_per_eV_per_atom": 0.73, "unenhanced_sommerfeld_coefficient_mJ_per_K2_per_mol_of_atoms": 1.72, "density_g_per_cm3": 20.61, "volume_Å3_per_atom": 14.11, "magnetic_order": "antiferromagnetic", "kind_of_order_is_decided_in_this_method": true, "net_moment_μB_per_formula_unit": 0.0, "formation_energy_with_spin_orbit_eV_per_atom": -0.152, "band_gap_with_spin_orbit_eV": 0.0, "states_at_fermi_level_with_spin_orbit_per_eV_per_atom": 0.78, "dimensions_of_bonding": 3, "is_polar": false, "nearest_neighbours_Å": {"Ir–Ir": 2.71, "Mn–Ir": 2.71}, "neighbours": {"Mn": "12 Ir at 2.71 Å [cuboctahedron]", "Ir1": "12 Ir at 2.71 Å [cuboctahedron]", "Ir2": "2 Mn at 2.71 Å and 10 Ir at 2.71 Å [cuboctahedron]"}, "lowest_mixture_of_other_formulas": [{"formula": "MnIr3", "space_group": "I4/mmm", "share_of_atoms": 0.5, "formation_energy_eV_per_atom": -0.237, "structure_is_by_analogy": true}, {"formula": "Ir", "share_of_atoms": 0.5}], "energy_above_that_mixture_meV_per_atom": -25}, "structure": {"cell": {"a": 7.671}, "sites": [["Mn", "4a", 0, 0, 0], ["Ir", "4b", 0.5, 0.5, 0.5], ["Ir", "24d", 0, 0.25, 0.25]], "relaxed_in": "r²SCAN", "before_relaxation": {"source": "a calculated one from the Alexandria database", "space_group": "Fm-3m", "cell": {"a": 7.714}, "sites": [["Mn", "4a", 0, 0, 0], ["Ir", "4b", 0.5, 0.5, 0.5], ["Ir", "24d", 0, 0.25, 0.25]]}}, "notes_on_the_results": {"notes": ["The relaxed crystal is itself among the listed phases, one from Alexandria."]}, "run_times": {"relaxation_and_ground_state": ["The learned potential PET-OMat, first guess at the structure, which DFT may not use (8 atoms): 8 s on 4 vCPUs (Intel Xeon).", "r²SCAN single point, 7 runs (spin-polarised): from 6 s (8 atoms, 432 k-points, light settings) to 23 s (16 atoms, 216 k-points, light settings) on 4 vCPUs (AMD EPYC), summing to 85 s.", "r²SCAN single point, 2 runs (16 atoms, spin-polarised): 8 s (256 k-points, light settings) and 16 s (392 k-points) on 16 vCPUs (AMD EPYC).", "r²SCAN relaxation (8 atoms, 7×7×7 k-mesh, spin-polarised, 5 steps): 13 s on 4 vCPUs (AMD EPYC).", "r²SCAN relaxation, 2 runs (16 atoms, spin-polarised, 4 steps): 12 s (245 k-points) and 22 s (392 k-points) on 16 vCPUs (AMD EPYC).", "r²SCAN relaxation, 2 runs (16 atoms, spin-polarised, 4 steps): 2.5 min (245 k-points) and 3.8 min (392 k-points) on 16 vCPUs (AMD EPYC).", "r²SCAN single point, 2 runs (16 atoms, 392 k-points, spin-polarised): 74 to 87 s each on 16 vCPUs (AMD EPYC).", "r²SCAN single point with band energies (16 atoms, 392 k-points, bands at 100 k-points, spin-polarised): 24 s on 16 vCPUs (AMD EPYC).", "r²SCAN single point with density of states (16 atoms, 108 k-points, 864-point k-mesh for the density of states, spin-polarised): 19 s on 16 vCPUs (AMD EPYC).", "r²SCAN+SOC single point with density of states (16 atoms, 108 k-points, 864-point k-mesh for the density of states): 3.6 min on 16 vCPUs (AMD EPYC).", "Together these used 3.9 vCPU-hours."]}}